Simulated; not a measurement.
{"formula": "Cs2SrPuO6", "space_group": "Fm-3m", "property": "refractive index and optical absorption", "method": {"name": "r²SCAN with spin–orbit coupling, by independent particles, with the shift that would give HSE06's gap without the coupling, and without excitons, local fields or phonons", "program": "dft", "known_error": "In our tests it missed 15 measured gaps of compounds of Tl, Pb or Bi by 0.4 eV on average, mostly too low, and eight refractive indices were 4% too high."}, "notes": ["Each transition is smeared by 0.1 eV, which limits how well an onset is placed.", "The remaining notes are on the crystal's structure and ground state.", "The ground state's two gaps alone don't show whether spin–orbit coupling has inverted the bands.", "Where empty 5f levels set the gap, that in r²SCAN can be far narrower than a hybrid functional's, and we haven't tested it against measurement.", "With spin–orbit coupling a gap in r²SCAN is usually too narrow, unless the bands are inverted, so it needn't be nearer the real one than the gap without."], "caution": "Some of these results are doubtful; see the notes after them.", "values": {"refractive_index_at_long_wavelengths": 2.04, "electronic_permittivity": 4.15, "refractive_index_at_589_nm": 2.24, "abbe_number": null, "onset_of_direct_absorption_at_1_per_μm_eV": 2.11, "onset_above_band_gap_eV": 0.02, "onset_of_direct_absorption_at_10_per_μm_eV": 3.9, "direct_absorption_at_589_nm_per_μm": 0, "efficiency_of_an_ideal_solar_cell_0.5_μm_thick_by_direct_absorption_percent": 17.5}, "structure": {"cell": {"a": 9.016}, "sites": [["Cs", "8c", 0.25, 0.25, 0.25], ["Sr", "4a", 0, 0, 0], ["Pu", "4b", 0.5, 0.5, 0.5], ["O", "24e", 0.2814, 0, 0]], "relaxed_in": "r²SCAN", "starting_structure": "a calculated one from the Alexandria database"}, "ground_state": {"method": "r²SCAN", "program": "dft", "energy_above_hull_meV_per_atom": 54, "magnetic_order": "none"}, "notes_on_the_results": {"notes": ["Every transition is moved up by 1.80 eV, which without the coupling would make the least direct gap 2.47 eV, as in HSE06. The coupling narrows r²SCAN's least direct gap by 0.37 eV, to 0.31 eV, which the shift makes 2.11 eV. It narrows r²SCAN's band gap by 0.38 eV, and the same change turns the 2.47 eV in HSE06 into 2.09 eV.", "Up to 9 eV, the mean ε₂, smoothed by 0.1 eV, has 5 peaks, of which the lowest in energy and the most prominent are 1.1 at 2.7 eV, 7.0 at 4.1 eV, 2.7 at 6.3 eV and 5.2 at 7.4 eV.", "The index rises by 0.1277 from 656 to 486 nm, for an Abbe number of 9.7, which doesn't count, since the crystal absorbs at or near those wavelengths.", "Sunlight (AM1.5G) offers 12.7 mA/cm² above the band gap of 2.09 eV, of which a film 500 nm thick on a mirror, with no reflection at its front, absorbs 10.6. With only the radiative loss of a perfect absorber with that gap, a film's efficiency would be 17.5%. That is as uncertain as the absorption near the edge.", "Without the coupling, by the same functional and shift, absorption would reach 1 per μm at 2.77 eV, which is 0.30 eV above its band gap of 2.47 eV; the index at 589 nm would be 2.14; a film's efficiency would be 6.3%.", "The shift exceeds the unshifted direct gap with the coupling, so the strength of the absorption near the edge is uncertain. r²SCAN misplaces the f levels of Pu, so the transitions from or to them are unreliable.", "HSE06's own gap with the coupling is 1.92 eV, where this spectrum takes 2.09."]}, "run_times": {"this_property": ["HSE06 single point with band energies (10 atoms, 5×5×5 k-mesh, bands at 4 k-points): 70 s on 16 vCPUs (AMD EPYC).", "r²SCAN+SOC single point with band energies (10 atoms, 5×5×5 k-mesh, with a search for the band edges over many further k-points): 22 s on 16 vCPUs (AMD EPYC).", "r²SCAN+SOC ground state and band symmetries (10 atoms, 4×4×4 k-mesh): 13 s on 16 vCPUs (AMD EPYC).", "r²SCAN+SOC single point with independent-particle optics (10 atoms, 6×6×6 k-mesh, 30×30×30 k-mesh for the optics, 108 empty bands): 11 min on 32 vCPUs (AMD EPYC).", "r²SCAN single point with independent-particle optics (10 atoms, 6×6×6 k-mesh, 30×30×30 k-mesh for the optics, 54 empty bands): 82 s on 16 vCPUs (AMD EPYC).", "r²SCAN single point with independent-particle optics (10 atoms, 6×6×6 k-mesh, 54 empty bands, k·p interpolation between the k-points): 2.5 min on 4 vCPUs (Intel Xeon).", "Together these used 6.9 vCPU-hours."]}}